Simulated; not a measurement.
{"formula": "RbFe2Cl6", "space_group": "C2", "property": "relaxed structure and formation energy", "method": {"name": "r²SCAN+U+rVV10 (U = 2.5 eV on Fe)", "program": "dft", "known_error": "On oxides and halides with a U in our tests, it missed measured formation enthalpies by 0.03 eV per atom and volumes by 2% on average. Its competing phases and elements may have used any of our builds. Put on one zero, their energies agreed within 0.13 meV per atom in nine of ten, but about one magnetic run in fifty ended in another state."}, "notes": ["DFT took every step of the relaxation. No distortion of lower symmetry was looked for, except any that an order of spins or orbitals brings, so the crystal may be unstable against one.", "The hull is built from a list of measured and predicted phases of these elements, in the same method. Most of those were relaxed by a learned potential and then loosely by DFT, which in a few left the potential's cell as it was.", "The energies of the metals with a U, and of O₂, F₂ and Cl₂, each have a shift that is fitted to measured formation enthalpies.", "A label such as Rb1 counts that element's sites, in the structure's order.", "The formation energy is relative to bcc Rb, Fe's fitted energy and Cl₂'s fitted energy.", "Its gap is called direct or indirect in the zone of the magnetic cell, which is twice as large as the crystal's primitive cell and folds its bands.", "In our tests on five chlorides and bromides, the gap in r²SCAN with a U was up to 1.5 eV too narrow.", "r²SCAN+U+rVV10 can choose the wrong magnetic order, or give one to a crystal that really has none.", "With a U, an order of the d orbitals can distort a crystal far more than it really does."], "caution": "Some of these results are doubtful; see the notes after them.", "values": {"formation_energy_eV_per_atom": -1.314, "energy_above_hull_meV_per_atom": 95, "band_gap_eV": 1.23, "gap_is_direct": false, "least_direct_gap_eV": 1.33, "density_g_per_cm3": 2.46, "volume_Å3_per_atom": 30.8, "magnetic_order": "antiferromagnetic", "kind_of_order_is_decided_in_this_method": true, "net_moment_μB_per_formula_unit": 0.0, "dimensions_of_bonding": 3, "is_polar": true, "nearest_neighbours_Å": {"Fe–Cl": 2.17, "Rb–Cl": 3.21}, "neighbours": {"Rb1 and Rb2": "8 Cl at 3.21 to 3.64 Å", "Fe1": "4 Cl (1 at 2.17, 1 at 2.21 and 2 at 2.24 Å) [FeCl₄ tetrahedron, angles 103 to 114°]", "Fe2": "4 Cl at 2.20 to 2.44 Å [FeCl₄ tetrahedron, uneven bonds, angles 92 to 124°]", "Cl1 and Cl2": "1 Fe at 2.17 to 2.20 Å and 1 Rb at 3.21 to 3.32 Å", "Cl3 and Cl5": "1 Fe at 2.21 to 2.25 Å and 3 Rb at 3.37 to 3.64 Å", "Cl4 and Cl6": "2 Fe at 2.24 to 2.44 Å (106 to 114° apart)"}, "shortest_distances_of_other_pairs_Å": {"Fe–Fe": 3.74}, "lowest_mixture_of_other_formulas": [{"formula": "RbFeCl4", "space_group": "P2_1/c", "share_of_atoms": 0.667, "formation_energy_eV_per_atom": -1.505, "structure_is_by_analogy": true}, {"formula": "FeCl2", "space_group": "C2/m", "share_of_atoms": 0.333, "formation_energy_eV_per_atom": -1.217, "structure_is_from": "the Materials Project"}], "energy_above_that_mixture_meV_per_atom": 95}, "structure": {"cell": {"a": 12.786, "b": 14.54, "c": 6.015, "beta": 97.45}, "sites": [["Rb", "2a", 0, 0, 0], ["Rb", "2b", 0, 0.2483, 0.5], ["Fe", "4c", 0.1892, 0.5478, 0.4572], ["Fe", "4c", 0.1925, 0.7102, 0.9392], ["Cl", "4c", 0.1003, 0.8254, 0.7772], ["Cl", "4c", 0.1178, 0.4262, 0.2927], ["Cl", "4c", 0.1303, 0.2038, 0.0115], ["Cl", "4c", 0.1305, 0.6799, 0.2964], ["Cl", "4c", 0.137, 0.0452, 0.5171], ["Cl", "4c", 0.1404, 0.5571, 0.801]], "relaxed_in": "r²SCAN+U+rVV10 (U = 2.5 eV on Fe)", "before_relaxation": {"source": "a calculated one from the Alexandria database", "space_group": "C2/c", "cell": {"a": 13.628, "b": 14.516, "c": 6.315, "beta": 96.42}, "sites": [["Rb", "4e", 0, 0.1317, 0.25], ["Fe", "8f", 0.2056, 0.426, 0.2362], ["Cl", "8f", 0.1261, 0.3099, 0.0801], ["Cl", "8f", 0.1303, 0.0795, 0.7338], ["Cl", "8f", 0.1556, 0.436, 0.5776]]}}, "notes_on_the_results": {"notes": ["The crystal's relaxation began in space group C2/c with 18 atoms in the primitive cell, and didn't keep that symmetry.", "Through its 4 Cl, each Fe shares corners with 2 Fe (Fe–Cl–Fe 106 to 114°). That count leaves out Rb.", "Started from a learned potential's guess instead, DFT relaxes the crystal into another form, which isn't clearly lower.", "The RbFeCl₄ in the mixture lies 3 meV per atom below a measured form, which is in space group Pnma (COD 4030154).", "No other structure of this formula was found to lie lower.", "Occupations of the d shells' natural orbitals, out of 1 for each spin, with U = 2.5 eV on Fe: Fe1, majority 1.00 × 4, 0.99 and minority 0.25 × 2, 0.23, 0.13, 0.12; Fe2, majority 1.00 × 2, 0.99 × 3 and minority 0.99, 0.12, 0.11, 0.06, 0.05.", "The electrons with a U may settle in several states, and this is the lowest that a search found in this cell. The orbitals with a U have less symmetry than the starting structure, and the atoms were free to follow."]}, "run_times": {"relaxation_and_ground_state": ["The learned potential PET-OMat, first guess at the structure, which DFT may not use (18 atoms): 10 s on 4 vCPUs (Intel Xeon).", "r²SCAN+U+rVV10 single point, 2 runs (18 atoms, 16 k-points, spin-polarised): 40 to 47 s each on 16 vCPUs (Intel Xeon).", "r²SCAN+U+rVV10 search for the lowest filling of the orbitals, 5 runs (spin-polarised, light settings): from 4.4 min (36 atoms, 3 k-points) to 19 min (18 atoms, 5 k-points) on 4 vCPUs (Intel Xeon), summing to 51 min.", "r²SCAN+U+rVV10 search for the lowest filling of the orbitals (18 atoms, 9 k-points, spin-polarised, light settings): 70 s on 16 vCPUs (Intel Xeon).", "r²SCAN+U+rVV10 single point, 51 runs (spin-polarised): from 12 s (18 atoms, 16 k-points, light settings) to 2.2 min (18 atoms, 75 k-points) on 16 vCPUs, summing to 24 min.", "r²SCAN+U+rVV10 single point, 6 runs (18 atoms, 12 k-points, light settings): from 22 s to 41 s (spin-polarised) on 4 vCPUs (Intel Xeon), summing to 3.4 min.", "r²SCAN+U+rVV10 relaxation, 14 runs (spin-polarised): from 21 s (18 atoms, 24 k-points, 2 steps) to 2.0 min (18 atoms, 30 k-points, 13 steps) on 16 vCPUs, summing to 16 min.", "r²SCAN+U+rVV10 single point with band energies, 2 runs (36 atoms, 40 k-points, spin-polarised): 3.8 min (bands at 37 k-points) and 3.9 min (bands at 22 k-points) on 16 vCPUs (Intel Xeon).", "Together these used 17 vCPU-hours."]}}